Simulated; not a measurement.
{"formula": "Ba2In2Se5", "space_group": "Pbca", "property": "spin–orbit splittings at the band edges", "method": {"name": "r²SCAN with spin–orbit coupling", "program": "dft", "known_error": "In our tests on 11 semiconductors with no atom heavier than tellurium, r²SCAN's split-off energies were typically 5% under the measured ones (in Carrier and Wei, arXiv:cond-mat/0403409), while its gaps are usually too narrow, and its spin splittings have had only one test against measurement (Sakano et al., arXiv:1205.3005)."}, "notes": ["The bands, and so the gap, were made self-consistent with spin–orbit coupling, with no atom moved.", "The crystal has an inversion, which with time reversal keeps every level twofold, so no band's spins are split.", "The remaining notes are on the crystal's structure and ground state.", "The gap in r²SCAN+rVV10 is typically 20 to 30% too narrow, by our tests."], "structure": {"cell": {"a": 12.254, "b": 13.684, "c": 13.19}, "sites": [["Ba", "8c", 0.0053, 0.1916, 0.0306], ["Ba", "8c", 0.2495, 0.6902, 0.7452], ["In", "8c", 0.0604, 0.5512, 0.1942], ["In", "8c", 0.2285, 0.0272, 0.465], ["Se", "8c", 0.002, 0.7268, 0.2162], ["Se", "8c", 0.0676, 0.5743, 0.8935], ["Se", "8c", 0.0888, 0.0262, 0.8758], ["Se", "8c", 0.2326, 0.0434, 0.146], ["Se", "8c", 0.2419, 0.212, 0.4879]], "relaxed_in": "r²SCAN+rVV10", "starting_structure": "a measured one from the Crystallography Open Database"}, "values": {"r²SCAN_gap_without_the_coupling_eV": 1.94, "r²SCAN_gap_with_the_coupling_eV": 1.87, "valence_top_at": "Γ", "conduction_bottom_at": "Γ", "valence_spin_splitting_meV": 0, "valence_spin_splitting_coefficient_α_eV_Å": 0, "conduction_spin_splitting_meV": 0, "conduction_spin_splitting_coefficient_α_eV_Å": 0}, "ground_state": {"method": "r²SCAN+rVV10", "program": "dft", "energy_above_hull_meV_per_atom": 0, "magnetic_order": "none"}, "notes_on_the_results": {"notes": ["Without the coupling, neither edge is a threefold level that lies clear of the other bands, so no split-off energy is given."]}, "run_times": {"this_property": ["r²SCAN single point, 2 runs (72 atoms): 97 s (4 k-points) and 2.6 min (3×3×3 k-mesh) on 4 vCPUs.", "r²SCAN single point with band energies (72 atoms, 4 k-points, bands at 42 k-points): 2.0 min on 16 vCPUs (AMD EPYC).", "r²SCAN single point with band energies (72 atoms, 4 k-points, bands at 5 k-points): 4 s on one H100 GPU.", "r²SCAN+SOC single point with band energies (72 atoms, 4 k-points, with a search for the band edges over many further k-points): 5.2 min on 16 vCPUs (AMD EPYC).", "Together these used 2.2 vCPU-hours and 4 s of an H100."]}}